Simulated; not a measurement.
{"formula": "TlCaF5", "space_group": "C2/c", "property": "electric field gradients and quadrupole couplings", "method": {"name": "r²SCAN", "program": "dft", "known_error": "In our tests on 74 crystals, 83 quadrupole couplings of various elements lay typically 10% from the measured ones, and within 25% four times in five, though small ones can be far off."}, "notes": ["The gradients are for atoms at rest. Vzz is the tensor's principal value of largest size. A coupling is the size of eQVzz/h, for the isotope's tabulated quadrupole moment Q (Stone, IAEA, INDC(NDS)-0833, 2021). A site's number counts its element's sites in the structure's order.", "Spin–orbit coupling is left out, which can move the gradients at and beside Tl. In our tests it moved some heavy elements' by next to nothing, and Bi's in Bi₂Se₃ by over half.", "We haven't compared a gradient at Tl with measurement, so the known error doesn't cover it.", "The remaining notes are on the crystal's structure and ground state.", "The gap of a halide in r²SCAN is typically 25 to 35% too narrow, by our tests."], "caution": "Some of these results are doubtful; see the notes after them.", "values": {"sites": {"Tl": {"Vzz_1e21_V_per_m2": -24.0, "asymmetry": 0.63}, "Ca": {"Vzz_1e21_V_per_m2": 3.44, "asymmetry": 0.97, "Vzz_axis": "at 65° to its shortest bond (to F)", "isotope": "43Ca", "quadrupole_coupling_size_MHz": 3.39, "highest_NQR_line_MHz": 0.654}, "F1": {"Vzz_1e21_V_per_m2": 7.82, "asymmetry": 0.26}, "F2": {"Vzz_1e21_V_per_m2": 7.68, "asymmetry": 0.74}, "F3": {"Vzz_1e21_V_per_m2": 14.5, "asymmetry": 0.03}}}, "structure": {"cell": {"a": 9.251, "b": 7.006, "c": 7.896, "beta": 112.83}, "sites": [["Tl", "4e", 0, 0.4588, 0.25], ["Ca", "4a", 0, 0, 0], ["F", "4e", 0, 0.1397, 0.25], ["F", "8f", 0.0169, 0.3188, 0.9567], ["F", "8f", 0.2429, 0.4515, 0.3538]], "relaxed_in": "r²SCAN", "starting_structure": "a calculated one from the Alexandria database"}, "ground_state": {"method": "r²SCAN", "program": "dft", "energy_above_hull_meV_per_atom": 63, "magnetic_order": "none"}, "notes_on_the_results": {"notes": ["Where the asymmetry is near 1, Vzz's sign and axis say little.", "The remaining notes are on the crystal's structure and ground state.", "Another structure of this formula, one built by analogy in space group P2_1/c, lies 7 meV per atom below the crystal."]}, "run_times": {"this_property": ["r²SCAN single point with electric field gradients (14 atoms, 180 k-points): 5 s on 16 vCPUs (Intel Xeon)."]}}